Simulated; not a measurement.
{"formula": "NiTi4(PO4)6", "space_group": "R-3", "property": "lattice thermal conductivity", "of": {"temperature_K": 600}, "method": {"name": "the phonons' Boltzmann equation with three-phonon, four-phonon and isotope scattering but none by spins, and wave-like tunnelling between branches, on forces from r²SCAN+U", "program": "The DFT code, phono3py 4.13 and FourPhonon 1.3, with our own scripts for the force constants", "known_error": "In our test of r²SCAN near 300 K on 7 crystals with such strongly damped phonons, it was typically a factor of 1.4 from the measured value, and mostly too low. None of those was a metal or a magnet, or held hydrogen."}, "notes": ["The crystal is taken as perfectly ordered, and any mixing of its elements on one kind of site, as in a solid solution, would usually lower the conductivity, and greatly if their masses differ widely.", "The conductivity is a mean over directions, for the perfect lattice as it is at 0 K, whether or not that survives to this temperature.", "The force constants were fitted to the forces in 48 randomly displaced supercells, with Born charges found by perturbation theory with PBEsol+U, on the crystal as relaxed in that, with a U of 6.2 eV on Ni.", "The forces are those of the ferromagnetic state that was calculated, at 0 K. Heat that the spins carry is left out, and so is their scattering of phonons. That scattering would lower the lattice's part, above all where the spins are disordered. In our test at 300 K, MnF₂, MnO and MnTe, and NiO and Fe₂O₃ with a U, came out at 0.7 to 1.4 times their measured conductivities, but Cr₂O₃ at 3.4 times.", "The strongest bonds set the cubic forces' share, which says little of a loosely held atom.", "The carriers' medians are weighted by the heat that each mode carries, and that of the free path needn't be the product of the other two. These medians follow whichever modes still carry the heat, so more scattering can raise them.", "Branches are counted from the lowest at each wavevector.", "The phonons' mesh has 225 wavevectors, and a listed mode's share of the heat is that of all its equivalent wavevectors together. The modes nearest Γ also stand for the longer waves that the mesh misses, so their shares, and those of the lowest frequencies, depend on the mesh. The four-phonon rates are sampled at random, so the lifetime and share of a mode that is scattered mostly that way can be far off.", "Tunnelling between branches is in the conductivity, and is left out of the shares of the heat and of the medians.", "An element's sites are numbered in the order in which the structure lists them.", "The heat capacity and the diffusivity too are the vibrations' alone.", "Wavevectors q are in the reciprocal axes of the conventional cell.", "The remaining notes are on the crystal's structure and ground state.", "In our tests on oxides of divalent Mn or Ni, the gap in r²SCAN with a U was mostly too narrow, by up to 1.8 eV.", "r²SCAN+U can choose the wrong magnetic order, or give one to a crystal that really has none."], "caution": "Some of these results are doubtful; see the notes after them.", "values": {"conductivity_W_per_m_K": 1.8, "conductivity_by_axis_W_per_m_K": {"a": 1.9, "b": 1.9, "c": 1.6}, "isotopically_pure_conductivity_W_per_m_K": 1.8, "conductivity_in_100_nm_grains_W_per_m_K": 1.7, "conductivity_by_axis_within_one_100_nm_grain_W_per_m_K": {"a": 1.8, "b": 1.8, "c": 1.5}, "frequency_below_which_heat_is_carried_in_100_nm_grains_cm-1": {"50%": 74, "90%": 378}, "percent_of_heat_by_the_lowest_three_branches_in_100_nm_grains": 57, "lattice_thermal_diffusivity_mm2_per_s": 0.63, "isochoric_heat_capacity_MJ_per_m3_K": 2.86, "heat_carriers": {"median_free_path_nm": 8.6, "median_speed_km_per_s": 3.5, "median_lifetime_ps": 1.5, "percent_of_heat_capacity_that_carries_half_the_heat": 0.36}, "frequency_below_which_heat_is_carried_cm-1": {"50%": 69, "90%": 340}, "percent_of_heat_by_frequency_cm-1": {"0 to 50": 41, "50 to 100": 24, "100 to 150": 9, "150 to 200": 8, "200 to 250": 4, "250 to 300": 3, "300 to 350": 2, "350 to 400": 2, "400 to 450": 2, "450 to 500": 1, "over 500": 4}, "percent_of_heat_by_branch": {"1": 18, "2": 31, "3": 14, "4": 1, "5": 1, "6": 1, "7 to 105": 35}, "modes_that_carry_the_most_heat": [{"branch": 2, "at": "q = (1/5, 0, 0)", "equivalent_wavevectors": 6, "frequency_cm-1": 41, "speed_km_per_s": 4.6, "lifetime_ps": 9.6, "percent_of_heat": 12.4}, {"branch": 2, "at": "q = (0, 1/5, 1/3)", "equivalent_wavevectors": 6, "frequency_cm-1": 44, "speed_km_per_s": 4.0, "lifetime_ps": 8.2, "percent_of_heat": 6.7}, {"branch": 3, "at": "q = (1/5, 0, 0)", "equivalent_wavevectors": 6, "frequency_cm-1": 74, "speed_km_per_s": 7.2, "lifetime_ps": 1.3, "percent_of_heat": 4.3}, {"branch": 1, "at": "q = (0, 1/5, 1/3)", "equivalent_wavevectors": 6, "frequency_cm-1": 42, "speed_km_per_s": 3.9, "lifetime_ps": 5.3, "percent_of_heat": 4.0}, {"branch": 3, "at": "q = (0, 0, 1/3)", "equivalent_wavevectors": 2, "frequency_cm-1": 36, "speed_km_per_s": 6.5, "lifetime_ps": 8.1, "percent_of_heat": 4.0}, {"branch": 2, "at": "q = (1/5, 0, 1/3)", "equivalent_wavevectors": 6, "frequency_cm-1": 48, "speed_km_per_s": 4.3, "lifetime_ps": 3.8, "percent_of_heat": 3.5}, {"branch": 1, "at": "q = (1/5, 0, 1/3)", "equivalent_wavevectors": 6, "frequency_cm-1": 43, "speed_km_per_s": 3.7, "lifetime_ps": 4.2, "percent_of_heat": 2.9}, {"branch": 1, "at": "q = (1/5, 0, 0)", "equivalent_wavevectors": 6, "frequency_cm-1": 34, "speed_km_per_s": 3.3, "lifetime_ps": 3.9, "percent_of_heat": 2.7}], "heat_capacity_weighted_anharmonic_linewidth_percent_of_frequency": 6.2, "that_linewidth_without_four_phonon_scattering_percent": 4.0, "cubic_forces_at_classical_thermal_displacements_percent_of_harmonic": 18, "four_phonon_percent_of_heat_carrying_phonons_scattering": 30, "tunnelling_percent_of_conductivity": 54}, "structure": {"cell": {"a": 8.578, "c": 20.483}, "sites": [["Ni", "3a", 0, 0, 0], ["Ti", "6c", 0, 0, 0.1456], ["Ti", "6c", 0, 0, 0.3692], ["P", "18f", 0.0084, 0.2927, 0.7458], ["O", "18f", 0.0072, 0.1901, 0.6859], ["O", "18f", 0.0136, 0.1931, 0.8079], ["O", "18f", 0.0298, 0.8454, 0.9246], ["O", "18f", 0.0189, 0.1958, 0.4196]], "relaxed_in": "r²SCAN+U (U = 2.4 eV on Ni and 1.4 eV on Ti)", "starting_structure": "a calculated one from the Open Quantum Materials Database"}, "ground_state": {"method": "r²SCAN+U", "program": "dft", "energy_above_hull_meV_per_atom": 2, "magnetic_order": "ferromagnetic", "kind_of_order_is_decided_in_this_method": false}, "notes_on_the_results": {"notes": ["The conductivity would be 25% higher without four-phonon scattering, and unchanged in the relaxation-time approximation.", "Our own correction for the longest sound waves, which phono3py's mesh samples poorly, gives 8% of the conductivity.", "The grains' walls are taken to scatter every phonon. The conductivity in grains includes 0.97 W/(m K) of tunnelling, which was calculated again with the walls' scattering added to the modes' widths. The values by axis within one grain include tunnelling.", "Tunnelling isn't calculated again for the mean values without four-phonon scattering and with one isotope of each element, but is held at 0.97 W/(m K).", "By the fitted force constants, the lowest optical mode at Γ is 91 cm⁻¹, with 88% of its kinetic energy on O (46% on O1 and 30% on O2); and the lowest mode of the waves that double the cell, at q = (1/2, 0, 1/2), is 59 cm⁻¹, with 59% of its kinetic energy on O (19% on O2 and 14% on O3), 19% on P and 16% on Ti (11% on Ti2). A mode can be low because its atoms are heavy, so these shares needn't show which atom is held most loosely.", "At 600 K its phonons are strongly damped. Heat then also shifts their frequencies, which is left out, and can change the value by a third or more.", "A separate calculation of its harmonic spectrum, by frozen waves, found no imaginary mode at its own wavevectors.", "The remaining notes are on the crystal's structure and ground state.", "The magnetic order is undecided, since the lowest states are too close to rank with confidence. The spins lie 8.4 Å or more apart and hardly couple, so they would be paramagnetic at all but the lowest temperatures."]}, "run_times": {"this_property": ["Drawing of randomly displaced supercells: 5 s on 4 vCPUs (Intel Xeon).", "r²SCAN+U single point, 52 runs (spin-polarised): from 12 s (105 atoms, 2 k-points) to 2.0 min (175 atoms, 4 k-points) on 16 vCPUs (AMD EPYC), summing to 41 min.", "PBEsol+U single point (35 atoms, 3×3×3 k-mesh, spin-polarised): 17 s on 4 vCPUs (AMD EPYC).", "PBEsol+U single point (35 atoms, 98 k-points, spin-polarised): 12 s on 16 vCPUs (AMD EPYC).", "PBEsol+U relaxation (35 atoms, 3×3×3 k-mesh, spin-polarised, 6 steps): 15 s on 16 vCPUs (AMD EPYC).", "PBEsol+U single point with band energies, 2 runs (35 atoms, 98 k-points, spin-polarised): 14 s (bands at 3 k-points) and 28 s (bands at 43 k-points) on 16 vCPUs (AMD EPYC).", "PBEsol+U DFPT permittivity and Born charges with their ground state (35 atoms, 50 k-points, further k-points of its own for the field's response, spin-polarised): 2.5 min on 16 vCPUs (AMD EPYC).", "phono3py and FourPhonon, phonon Boltzmann transport with three-phonon scattering and randomly sampled four-phonon processes, after a fit of force constants to given forces (35 atoms, 225 three-phonon q-points): 11 min on 16 vCPUs (AMD EPYC).", "Together these used 15 vCPU-hours."]}}